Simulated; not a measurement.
{"formula": "Ba3YMg4", "space_group": "P4/mmm", "property": "electric field gradients and quadrupole couplings", "method": {"name": "r²SCAN", "program": "dft", "known_error": "In our tests on 74 crystals, none a known magnet or with a U, 83 quadrupole couplings lay typically 10% from the measured ones, but small ones can be far off, and in four salts with nearly degenerate d orbitals Fe's Mössbauer splittings were mostly 1.6 to 3 times too large."}, "notes": ["The gradients are for atoms at rest. Vzz is the tensor's principal value of largest size. A coupling is the size of eQVzz/h, for the isotope's tabulated quadrupole moment Q (Stone, IAEA, INDC(NDS)-0833, 2021). A site's number counts its element's sites in the structure's order.", "The gradients are those of the magnetic state, whose order, uneven filling of the orbitals or slight distortion can give a site a gradient or an asymmetry that the structure's symmetry forbids. Where it makes a site's atoms differ, the largest is given. An NQR line leaves out the hyperfine field of that order, which would split it."], "caution": "Some of these results are doubtful; see the notes after them.", "structure": {"cell": {"a": 4.142, "c": 17.53}, "sites": [["Ba", "1a", 0, 0, 0], ["Ba", "2g", 0, 0, 0.2681], ["Y", "1b", 0, 0, 0.5], ["Mg", "2h", 0.5, 0.5, 0.1329], ["Mg", "2h", 0.5, 0.5, 0.4063]], "relaxed_in": "r²SCAN", "starting_structure": "a calculated one from the Alexandria database"}, "values": {"sites": {"Ba1": {"Vzz_1e21_V_per_m2": -4.4, "asymmetry": 0.0, "isotope": "137Ba", "quadrupole_coupling_size_MHz": 25.1, "highest_NQR_line_MHz": 12.6}, "Ba2": {"Vzz_1e21_V_per_m2": -4.8, "asymmetry": 0.0, "isotope": "137Ba", "quadrupole_coupling_size_MHz": 27.4, "highest_NQR_line_MHz": 13.7}, "Y": {"Vzz_1e21_V_per_m2": 6.04, "asymmetry": 0.0}, "Mg1": {"Vzz_1e21_V_per_m2": -0.04}, "Mg2": {"Vzz_1e21_V_per_m2": 0.06, "asymmetry": 0.0, "Vzz_axis": "along c (towards a neighbouring Mg)", "isotope": "25Mg", "quadrupole_coupling_size_MHz": 0.29, "highest_NQR_line_MHz": 0.087}}}, "ground_state": {"method": "r²SCAN", "program": "dft", "energy_above_hull_meV_per_atom": 42, "magnetic_order": "ferromagnetic", "kind_of_order_is_decided_in_this_method": false}, "notes_on_the_results": {"notes": ["At Mg2, a coarser mesh of k-points changes the gradient by 20%.", "At Ba1, Ba2 and Y, a coarser mesh of k-points may change the gradient by up to a quarter, or by 0.04 × 10²¹ V/m² where it is small.", "At Mg1 the asymmetry comes out as 0.00, with Vzz along c, and 25Mg's coupling and highest NQR line as 0.19 and 0.057 MHz. Only Vzz is given as a value, and it shows only that the gradient is near zero, since in a metal so small a one may be mostly the k-mesh's noise.", "The remaining notes are on the crystal's structure and ground state.", "The magnetic order is undecided, since a rougher run with opposed spins, which are slight within the atomic spheres, ended near or below parallel spins and wasn't followed up. DFT often gives a metal weak moments that the real one lacks, so this one's may not be real."]}, "run_times": {"this_property": ["r²SCAN single point with electric field gradients, 2 runs (8 atoms, spin-polarised): 31 s (676 k-points) and 58 s (1,350 k-points) on 16 vCPUs (AMD EPYC)."]}}